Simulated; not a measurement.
{"formula": "Na5SbS4Cl2", "space_group": "Amm2", "property": "refractive index and optical absorption", "method": {"name": "r²SCAN+rVV10 by independent particles, moved to HSE06's gap, without excitons, local fields, phonons or spin–orbit coupling", "program": "dft", "known_error": "In our tests on 54 crystals with direct gaps over 1.2 eV, it missed the refractive index measured below the gap by 3% on average, while Abbe numbers were about a quarter too high, and absorption near the edge was often only half the measured."}, "notes": ["If p, d or f levels of Sb form a band edge, spin–orbit coupling mixes them, which can brighten a weak or forbidden transition, though not one that parity forbids, and can shrink the spread between polarisations.", "The onsets share the error of HSE06's gap. In our tests on 150 semiconductors to which it gave 1 to 4 eV, HSE06 missed the measured gap by 0.3 eV on average, and was up to about 1 eV too narrow in ionic ones.", "Coordinates of k are in the reciprocal axes of the conventional cell.", "The remaining notes are on the crystal's structure and ground state.", "The gap in r²SCAN+rVV10 is typically 20 to 30% too narrow, by our tests."], "structure": {"cell": {"a": 8.067, "b": 11.135, "c": 6.727}, "sites": [["Na", "2a", 0, 0, 0], ["Na", "8f", 0.2502, 0.1954, 0.4829], ["Sb", "2b", 0.5, 0, 0.9597], ["S", "4c", 0.2658, 0, 0.7547], ["S", "4e", 0.5, 0.1687, 0.1686], ["Cl", "4d", 0, 0.1937, 0.2184]], "relaxed_in": "r²SCAN+rVV10", "starting_structure": "a calculated one, made by putting other elements into a structure from the Materials Project or the Crystallography Open Database and relaxing it with the learned potential PET-OMat"}, "values": {"refractive_index_at_long_wavelengths": 1.86, "electronic_permittivity": 3.47, "refractive_index_at_589_nm": 1.93, "refractive_index_at_589_nm_by_polarisation": {"along a": 1.9, "along b": 1.93, "along c": 1.95}, "birefringence_at_long_wavelengths": 0.038, "birefringence_at_589_nm": 0.048, "abbe_number": 18, "onset_of_direct_absorption_at_1_per_μm_eV": 3.71, "onset_above_band_gap_eV": 0.35, "onset_of_direct_absorption_at_10_per_μm_eV": 3.87, "direct_absorption_at_589_nm_per_μm": 0, "efficiency_of_an_ideal_solar_cell_0.5_μm_thick_by_direct_absorption_percent": 0.6}, "ground_state": {"method": "r²SCAN+rVV10", "program": "dft", "energy_above_hull_meV_per_atom": 33, "magnetic_order": "none"}, "notes_on_the_results": {"notes": ["Every transition is moved up by 0.80 eV, which makes the least direct gap 3.49 eV, as in HSE06. The band gap in HSE06 is 3.36 eV, and without phonons nothing is absorbed between the two.", "The transition across r²SCAN+rVV10's least direct gap, at the zone-boundary point k = (0, 1, 0), is forbidden or nearly so: its Kane energy 2|p|²/m is under 0.01 eV. The first transition at that point whose mean Kane energy is 1 eV or more lies 1.86 eV higher.", "Some polarisation reaches 1 per μm at 3.65 eV, and at 3.80 eV all of them do, a spread of 0.16 eV. By axis, it is first reached at 3.80 eV along a, 3.71 eV along b and 3.65 eV along c.", "Up to 10 eV, the mean ε₂, smoothed by 0.1 eV, has peaks of 2.4 at 4.3 eV, 5.8 at 6.8 eV and 5.5 at 8.8 eV."]}, "run_times": {"this_property": ["HSE06 single point with band energies (12 atoms, 36 k-points, bands at 4 k-points): 26 s on 16 vCPUs (Intel Xeon).", "r²SCAN+rVV10 single point with independent-particle optics (12 atoms, 60 k-points, 30-point k-mesh for the optics, 105 bands, k·p interpolation between the k-points): 1.9 min on 4 vCPUs (Intel Xeon).", "r²SCAN+rVV10 single point with independent-particle optics (12 atoms, 60 k-points, 1 k-point for the optics, 25 empty bands): 43 s on 4 vCPUs (Intel Xeon).", "Together these used 17 vCPU-minutes."]}}